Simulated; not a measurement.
{"material": "amorphous TiO₂", "defect": "interstitial Ti", "method": "These results are calculated by density functional theory, in the hybrid HSE06 unless a key names another functional. The film is modelled by 6 periodic cells, with no surface, which were chosen from 8 for a low energy and a wide gap. First the learned potential PET-MAD-S 1.6 quenched them from the melt at about 50 K/ps, with springs to keep hot anions from pairing. r²SCAN then aged each by keeping whichever of over 100 local disturbances lowered it, and r²SCAN+rVV10 relaxed it to zero stress. Plain r²SCAN then relaxed its atoms once more. Each site is a random hollow of a cell. The film only relaxes about the defect, and isn't melted or annealed with it. The search can move the defect by a bond or more, and to another place at each charge. Our plane-wave PAW DFT code relaxed each charge at fixed volume and spin, first in r²SCAN (500 eV) from distorted starts and from the neighbouring charges' structures, and then in HSE06 (450 eV) from the best of those, at Γ. Spin–orbit coupling and zero-point motion are left out. Charged cells have Kumagai and Oba's correction, and vertical levels that of Gake et al., both in our own code, with the film's dielectric constants from perturbation theory in r²SCAN, at Γ in one to three of its cells. A carrier that is trapped away from the defect gets a point charge of its own, even in a neutral cell. Where such a neutral has one pair and no spin, the defect's point charge is shifted by the dipole of the ions' moves. With a distant carrier the correction is rough, and can be off by more than the error stated below.", "known_error": "In our tests, mostly on vacancies, H and main-group guests in oxides and nitrides, a site's thermodynamic level in HSE06 moved by 0.05 eV in VASP at the same structures (root mean square), by 0.2 in a cell four times as large, and by 0.2 with 60% more starts, which moved a mean of six sites by 0.1. Most hardly moved, and a few by 1 eV or more. Those starts moved HSE06's vertical levels by 0.4 eV, and formation energies in both HSE06 and r²SCAN by 0.2, apart from two sites in Si₃N₄. Where we compared them, HSE06's gaps of such cells lay from about 1.5 eV under measured ones (SiO₂ and AlN) to about 1 over (Nb₂O₅), so whether a level near an edge is in a real film's gap isn't settled.", "check_against_measurements": "In HSE06, eleven vertical levels in amorphous oxides were 0.9 eV from measured absorption, photoemission and detrapping energies (root mean square), which misses our bar of 0.6, though an absorption also has the attraction that these leave out. The error in a change was 1.2 eV, against 2.1 for predicting none. HSE06's thermodynamic levels in two silicate glasses failed against redox potentials in melts: under 80% of pairs were in order, and changes were worse than predicting none. A melt compensates each charge and these cells don't, and the errors follow the defect's charge, by about 1 eV for each unit.", "definitions": "A level is the Fermi level at which two relaxed charges are equal in energy, whatever barrier lies between them. A vertical level keeps the atoms of its first charge, and has no attraction between electron and hole. Each method's edges are its own highest filled and lowest empty levels of the same cell with nothing added. They can be tail states, and they and the film's own traps can lie on the miscoordinated atoms that a fast quench leaves. U is the level at which a charge gains an electron less that at which it loses one. It is given only at sites where every carrier is on or beside the defect, so its mean needn't be the difference of the mean levels. A carrier counts as spread if under about half of it lies in a sphere of 15 atoms' volume. So small a cell can't hold a shallow, hydrogen-like state. A state with no unpaired electron is spin-restricted. Each method has its own state of each charge, which is the lowest that it found before any correction, except that one with a spread carrier has to be 0.7 eV lower to count, and one with a carrier trapped elsewhere 0.5 eV. Charges that weren't tried can be lower, as the film itself can trap further carriers. A bond is any contact within 0.45 Å of the covalent radii's sum that no third atom bridges at over 80°. But two cations, or two anions, that have two N or O neighbours in common count as bonded only if they share a filled orbital near the gap. Formation energies have the Fermi level at the method's own valence edge, and exchange atoms with ω-Ti. They leave out what the glass itself gained, where undoing the defect shows a gain. An atom's spin or share is that in its Voronoi cell. Where a state lists contacts between the film's cations, two that have an N or O neighbour in common appear only if they share a filled orbital near the gap. A real bond can be missing from that list.", "charges_tried": ["+4", "+3", "+2", "+1", "0"], "site": "4 of 6", "place_angstrom": [8.3, 9.05, 6.9], "the_host_cells_atoms_by_number_of_bonds_in_r2scan": {"O": {"2": 16, "3": 46, "4": 10}, "Ti": {"4": 2, "5": 7, "6": 22, "7": 5}}, "structure_before_relaxing_made_from_the_r2scan_host": {"lattice_angstrom": [[10.589, 0.21, 0.247], [0.209, 10.843, 0.093], [0.248, 0.098, 10.787]], "positions_angstrom": {"O1": [4.36, 4.48, 0.69], "O2": [4.4, 3.55, 3.91], "O3": [6.6, 5.68, 9.8], "O4": [8.26, 1.69, 6.59], "O5": [0.23, 1.23, 9.55], "O6": [7.53, 3.65, 0.26], "O7": [5.27, 7.75, 9.95], "O8": [6.3, 8.4, 4.4], "O9": [2.71, 1.0, 9.96], "O10": [9.65, 1.86, 1.42], "O11": [5.15, 6.38, 3.42], "O12": [9.17, 4.1, 5.79], "O13": [9.73, 1.47, 4.36], "O14": [2.16, 7.64, 7.29], "O15": [6.7, 1.44, 4.33], "O16": [5.92, 8.26, 1.43], "O17": [1.65, 4.91, 0.65], "O18": [1.21, 3.0, 5.16], "O19": [9.97, 8.36, 7.82], "O20": [5.02, 11.01, 8.32], "O21": [1.53, 2.36, 2.55], "O22": [9.52, 4.67, 0.93], "O23": [6.15, 6.33, 6.13], "O24": [5.36, 10.74, 5.59], "O25": [3.48, 8.51, 4.7], "O26": [8.58, 3.46, 3.26], "O27": [1.55, 10.95, 1.4], "O28": [8.72, 2.81, 9.04], "O29": [8.7, 8.13, 2.75], "O30": [2.65, 4.91, 3.05], "O31": [4.94, 8.17, 7.07], "O32": [1.84, 6.01, 9.26], "O33": [10.25, 10.26, 3.14], "O34": [4.23, 5.68, 8.46], "O35": [10.91, 2.48, 7.53], "O36": [5.1, 2.55, 6.89], "O37": [10.17, 9.68, 0.49], "O38": [9.34, 7.13, 9.93], "O39": [0.26, 6.91, 0.8], "O40": [6.67, 3.71, 5.25], "O41": [6.74, 1.2, 0.63], "O42": [2.88, 9.31, 10.65], "O43": [2.73, 1.71, 7.47], "O44": [11.11, 8.79, 5.41], "O45": [5.82, 2.89, 9.52], "O46": [7.45, 5.16, 7.65], "O47": [3.3, 1.69, 4.91], "O48": [8.9, 10.67, 8.82], "O49": [8.42, 9.99, 5.31], "O50": [7.3, 6.3, 1.31], "O51": [4.2, 1.84, 1.37], "O52": [4.95, 10.31, 0.23], "O53": [2.67, 10.22, 6.71], "O54": [0.58, 3.67, 9.79], "O55": [10.02, 5.3, 8.28], "O56": [1.89, 4.13, 7.5], "O57": [6.98, 10.3, 2.7], "O58": [10.8, 6.26, 3.55], "O59": [3.26, 3.32, 9.47], "O60": [7.68, 5.84, 3.73], "O61": [0.97, 5.72, 5.89], "O62": [1.43, 8.18, 2.59], "O63": [10.82, 11.07, 6.74], "O64": [1.62, 10.93, 4.31], "O65": [6.15, 3.85, 2.23], "O66": [8.93, 6.74, 6.02], "O67": [0.88, 9.55, 8.85], "O68": [3.35, 6.85, 1.35], "O69": [7.35, 7.69, 8.48], "O70": [3.64, 5.91, 5.79], "O71": [7.95, 9.17, 10.67], "O72": [3.68, 9.83, 2.31], "Ti73": [6.67, 10.25, 0.93], "Ti74": [4.72, 7.19, 5.14], "Ti75": [4.5, 4.93, 2.55], "Ti76": [3.33, 4.97, 10.17], "Ti77": [9.33, 1.34, 7.91], "Ti78": [10.54, 7.0, 5.12], "Ti79": [0.19, 1.1, 2.45], "Ti80": [3.29, 0.39, 0.86], "Ti81": [7.06, 7.41, 10.6], "Ti82": [7.59, 5.26, 5.56], "Ti83": [10.26, 8.7, 2.05], "Ti84": [9.67, 3.01, 10.75], "Ti85": [5.87, 6.61, 8.03], "Ti86": [2.47, 3.14, 3.86], "Ti87": [4.48, 9.92, 6.96], "Ti88": [1.69, 1.22, 5.97], "Ti89": [2.62, 5.83, 7.33], "Ti90": [1.63, 6.22, 1.99], "Ti91": [8.24, 2.57, 4.84], "Ti92": [4.11, 8.37, 0.59], "Ti93": [1.15, 9.03, 7.07], "Ti94": [7.24, 4.03, 9.18], "Ti95": [2.43, 9.41, 3.56], "Ti96": [5.74, 2.72, 0.76], "Ti97": [8.95, 6.79, 8.0], "Ti98": [1.48, 10.5, 10.35], "Ti99": [6.82, 10.24, 4.49], "Ti100": [10.8, 4.31, 6.84], "Ti101": [9.6, 9.2, 9.55], "Ti102": [10.9, 5.87, 10.48], "Ti103": [1.59, 2.42, 8.87], "Ti104": [5.2, 2.29, 5.07], "Ti105": [4.44, 1.93, 8.4], "Ti106": [7.01, 7.44, 2.92], "Ti107": [10.11, 10.49, 5.02], "Ti108": [7.96, 4.62, 2.05], "Ti109": [8.3, 9.05, 6.9]}}, "gap_in_hse06_ev": 4.23, "gap_in_r2scan_ev": 2.96, "levels": [{"charges": "+4/+3", "above_valence_edge_in_hse06_ev": 3.14, "below_conduction_edge_in_hse06_ev": 1.09, "above_valence_edge_in_r2scan_ev": 2.51}, {"charges": "+3/+2", "above_valence_edge_in_hse06_ev": 3.23, "below_conduction_edge_in_hse06_ev": 1.0, "above_valence_edge_in_r2scan_ev": 2.88, "notes_on_hse06": ["Here a carrier lies mainly on the film's atoms beyond the defect's first neighbours at charge +2, in a trap that the film has anyway or that the defect made, or the defect has moved."]}, {"charges": "+2/+1", "above_valence_edge_in_hse06_ev": 3.26, "below_conduction_edge_in_hse06_ev": 0.98, "above_valence_edge_in_r2scan_ev": 2.67, "notes_on_hse06": ["Here a carrier lies mainly on the film's atoms beyond the defect's first neighbours at charge +2 and +1, in a trap that the film has anyway or that the defect made, or the defect has moved."]}, {"charges": "+1/0", "above_valence_edge_in_hse06_ev": null, "below_conduction_edge_in_hse06_ev": null, "notes_on_hse06": ["Here there is no value, as our model of point charges can't reliably place the carriers of charge 0."]}], "vertical_levels": [{"from_charge": "+3", "to_charge": "+4", "above_valence_edge_in_hse06_ev": 2.07, "below_conduction_edge_in_hse06_ev": 2.16}], "states_in_hse06": [{"charge": "+4", "unpaired_electrons": 0, "lowest_of_the_charges_tried_at_fermi_levels": "unknown, as one charge has no reliable energy", "formation_energy_in_r2scan_ev": -12.57, "correction_included_in_hse06_ev": 1.56, "bonds_of_the_added_Ti": "O at 1.74, O at 1.90, O at 1.92, O at 1.98, O at 2.03, O at 2.64 Å", "unpaired_electrons_tried_in_either_method": [0], "starts": {"HSE06": 2, "r²SCAN": 8}, "largest_force_ev_per_angstrom": 0.036, "relaxed_positions_of_atoms_that_moved_over_0.15_angstrom": {"O1": [4.48, 4.6, 0.67], "O3": [7.05, 6.04, 9.34], "O4": [8.47, 1.97, 6.52], "O6": [7.52, 3.79, 0.14], "O12": [9.57, 4.85, 5.58], "O19": [9.91, 8.19, 8.03], "O23": [6.14, 6.29, 6.42], "O28": [8.7, 2.63, 9.09], "O29": [8.64, 8.14, 2.61], "O31": [4.82, 8.29, 7.07], "O32": [1.99, 5.95, 9.33], "O36": [5.08, 2.65, 6.78], "O38": [8.98, 7.43, 10.11], "O40": [6.87, 3.77, 5.25], "O44": [10.75, 8.7, 5.63], "O46": [7.98, 4.81, 7.55], "O48": [8.85, 10.41, 8.29], "O49": [8.37, 10.04, 5.45], "O50": [7.12, 6.28, 1.35], "O51": [4.17, 1.94, 1.26], "O54": [0.68, 3.53, 9.95], "O55": [10.08, 5.49, 8.89], "O58": [10.92, 6.39, 3.61], "O61": [1.01, 5.82, 6.09], "O64": [1.58, 10.77, 4.3], "O66": [8.69, 7.07, 6.26], "O69": [7.29, 8.21, 8.03], "O71": [7.84, 9.47, 10.6], "Ti73": [6.58, 10.39, 0.95], "Ti78": [10.34, 6.64, 5.24], "Ti81": [7.14, 7.57, 10.75], "Ti82": [7.58, 5.34, 5.71], "Ti85": [5.61, 6.97, 8.19], "Ti91": [8.14, 2.49, 4.68], "Ti94": [7.37, 3.95, 9.1], "Ti97": [8.77, 6.49, 8.35], "Ti100": [10.98, 4.2, 6.67], "Ti102": [11.08, 5.71, 10.65], "Ti104": [5.08, 2.19, 5.04], "Ti105": [4.47, 2.05, 8.32], "Ti107": [10.24, 10.45, 4.91], "Ti109": [8.49, 8.9, 6.98]}}, {"charge": "+3", "unpaired_electrons": 1, "carriers": "on or beside the defect", "lowest_of_the_charges_tried_at_fermi_levels": "unknown, as one charge has no reliable energy", "formation_energy_in_r2scan_ev": -10.06, "correction_included_in_hse06_ev": 1.1, "bonds_of_the_added_Ti": "O at 1.84, O at 1.99, O at 1.99, O at 2.05, O at 2.14, O at 2.39 Å", "Ti_atoms_that_moved_over_1.2_angstrom_and_may_have_moved_the_defect": 1, "atoms_with_most_spin": [{"atom": "Ti109", "spin": 0.79}], "other_minima": [{"uncorrected_energy_over_this_in_hse06_ev": -0.08, "unpaired_electrons": 1, "carriers": "some trapped elsewhere in the film"}, {"uncorrected_energy_over_this_in_hse06_ev": 0.28, "unpaired_electrons": 1}], "unpaired_electrons_tried_in_either_method": [1], "starts": {"HSE06": 3, "r²SCAN": 11}, "largest_force_ev_per_angstrom": 0.014, "relaxed_positions_of_atoms_that_moved_over_0.15_angstrom": {"O1": [4.48, 4.72, 0.59], "O2": [4.48, 3.44, 3.82], "O3": [6.92, 6.05, 9.47], "O4": [8.41, 1.75, 6.55], "O5": [0.25, 1.21, 9.32], "O6": [7.6, 3.8, 0.15], "O7": [5.29, 7.93, 9.95], "O9": [2.59, 1.05, 10.15], "O12": [9.25, 4.17, 5.63], "O18": [1.19, 3.33, 4.7], "O19": [9.96, 8.18, 7.96], "O20": [5.17, 11.11, 8.33], "O21": [1.86, 1.94, 2.39], "O24": [5.28, 10.88, 5.52], "O25": [3.43, 8.36, 4.63], "O27": [1.41, 10.73, 1.39], "O30": [2.79, 4.83, 2.92], "O31": [5.03, 8.38, 7.0], "O35": [11.08, 2.34, 7.22], "O38": [8.91, 7.49, 10.09], "O43": [2.83, 1.58, 7.54], "O45": [5.94, 3.05, 9.41], "O46": [7.86, 5.03, 7.55], "O48": [8.83, 10.69, 8.67], "O49": [8.33, 9.85, 5.37], "O51": [4.24, 2.06, 1.26], "O52": [4.77, 10.48, 0.36], "O54": [0.72, 3.55, 9.92], "O55": [9.93, 5.49, 9.06], "O57": [6.86, 10.42, 2.71], "O58": [10.95, 6.2, 3.66], "O61": [0.76, 5.77, 6.16], "O63": [10.8, 10.9, 6.75], "O66": [8.78, 6.92, 5.94], "O68": [3.3, 7.05, 1.48], "O69": [7.3, 8.0, 8.04], "O71": [7.73, 9.44, 10.61], "Ti73": [6.5, 10.42, 0.92], "Ti74": [4.63, 7.06, 5.15], "Ti80": [3.1, 0.67, 1.02], "Ti81": [7.11, 7.58, 10.76], "Ti85": [5.57, 7.03, 8.41], "Ti86": [2.61, 3.02, 3.64], "Ti87": [4.51, 10.12, 6.99], "Ti88": [1.8, 0.92, 6.0], "Ti89": [2.46, 5.84, 7.39], "Ti92": [3.97, 8.58, 0.73], "Ti93": [0.96, 8.87, 7.16], "Ti94": [7.44, 4.07, 9.11], "Ti96": [5.8, 2.82, 0.65], "Ti97": [8.81, 6.64, 8.34], "Ti99": [6.78, 10.4, 4.44], "Ti100": [10.99, 4.09, 6.39], "Ti101": [9.47, 9.28, 9.57], "Ti102": [11.02, 5.72, 10.66], "Ti103": [1.62, 2.44, 8.71], "Ti105": [4.54, 2.04, 8.36], "Ti109": [7.28, 8.19, 6.21]}}, {"charge": "+2", "unpaired_electrons": 2, "carriers": "some trapped elsewhere in the film", "lowest_of_the_charges_tried_at_fermi_levels": "unknown, as one charge has no reliable energy", "formation_energy_in_r2scan_ev": -7.18, "correction_included_in_hse06_ev": 0.75, "bonds_of_the_added_Ti": "O at 1.84, O at 1.98, O at 1.98, O at 2.07, O at 2.12, O at 2.56 Å", "Ti_atoms_that_moved_over_1.2_angstrom_and_may_have_moved_the_defect": 1, "atoms_with_most_spin": [{"atom": "Ti88", "spin": 0.87, "from_the_added_atom_angstrom": 6.5, "bonds": "O at 2.03, O at 2.04, O at 2.04, O at 2.12, O at 2.20, O at 2.25, O at 2.28 Å"}, {"atom": "Ti109", "spin": 0.82}], "other_minima": [{"uncorrected_energy_over_this_in_hse06_ev": 0.05, "unpaired_electrons": 2}, {"uncorrected_energy_over_this_in_hse06_ev": 0.76, "unpaired_electrons": 0, "carriers": "on or beside the defect"}], "unpaired_electrons_tried_in_either_method": [0, 2], "starts": {"HSE06": 4, "r²SCAN": 17}, "largest_force_ev_per_angstrom": 0.025, "relaxed_positions_of_atoms_that_moved_over_0.15_angstrom": {"O1": [4.48, 4.7, 0.58], "O3": [6.92, 6.04, 9.47], "O5": [0.23, 1.17, 9.39], "O6": [7.57, 3.81, 0.17], "O7": [5.28, 7.91, 9.98], "O9": [2.58, 1.01, 10.15], "O12": [9.32, 4.16, 5.59], "O18": [1.35, 3.04, 4.87], "O19": [9.91, 8.21, 7.97], "O21": [1.84, 1.94, 2.38], "O25": [3.43, 8.34, 4.65], "O27": [1.4, 10.72, 1.39], "O30": [2.73, 4.83, 2.94], "O35": [10.97, 2.41, 7.38], "O36": [5.13, 2.69, 6.83], "O38": [8.9, 7.49, 10.12], "O42": [2.8, 9.2, 10.58], "O45": [5.91, 3.07, 9.42], "O46": [7.92, 5.02, 7.56], "O47": [3.47, 1.71, 4.78], "O48": [8.8, 10.7, 8.7], "O49": [8.33, 9.87, 5.38], "O50": [7.14, 6.3, 1.34], "O51": [4.21, 2.06, 1.33], "O52": [4.75, 10.47, 0.37], "O54": [0.69, 3.53, 9.94], "O55": [9.98, 5.52, 9.05], "O57": [6.79, 10.44, 2.73], "O58": [10.93, 6.19, 3.66], "O61": [0.8, 5.72, 6.12], "O63": [10.73, 10.93, 6.75], "O66": [8.83, 6.92, 5.92], "O68": [3.35, 6.97, 1.53], "O69": [7.27, 8.01, 8.05], "O71": [7.71, 9.45, 10.63], "Ti73": [6.48, 10.44, 0.93], "Ti74": [4.64, 7.07, 5.21], "Ti80": [3.08, 0.65, 1.04], "Ti81": [7.09, 7.6, 10.77], "Ti85": [5.56, 7.02, 8.41], "Ti86": [2.69, 2.98, 3.62], "Ti87": [4.42, 10.06, 7.02], "Ti88": [1.78, 1.04, 5.88], "Ti89": [2.46, 5.82, 7.41], "Ti92": [3.95, 8.56, 0.75], "Ti93": [1.02, 8.95, 7.15], "Ti94": [7.41, 4.07, 9.13], "Ti96": [5.75, 2.86, 0.67], "Ti97": [8.83, 6.66, 8.38], "Ti99": [6.75, 10.4, 4.47], "Ti100": [11.02, 4.05, 6.43], "Ti101": [9.45, 9.29, 9.56], "Ti102": [11.02, 5.7, 10.67], "Ti109": [7.34, 8.19, 6.22]}}, {"charge": "+1", "unpaired_electrons": 3, "carriers": "some trapped elsewhere in the film", "lowest_of_the_charges_tried_at_fermi_levels": "unknown, as one charge has no reliable energy", "formation_energy_in_r2scan_ev": -4.51, "correction_included_in_hse06_ev": 0.38, "bonds_of_the_added_Ti": "O at 1.84, O at 2.00, O at 2.00, O at 2.06, O at 2.13, O at 2.38 Å", "Ti_atoms_that_moved_over_1.2_angstrom_and_may_have_moved_the_defect": 1, "atoms_with_most_spin": [{"atom": "Ti85", "spin": 0.87, "from_the_added_atom_angstrom": 2.9, "bonds": "O at 1.92, O at 2.02, O at 2.02, O at 2.10, O at 2.12, O at 2.24 Å"}, {"atom": "Ti88", "spin": 0.86, "from_the_added_atom_angstrom": 6.5, "bonds": "O at 2.02, O at 2.05, O at 2.05, O at 2.09, O at 2.21, O at 2.22, O at 2.23 Å"}, {"atom": "Ti109", "spin": 0.81}], "other_minima": [{"uncorrected_energy_over_this_in_hse06_ev": 0.02, "unpaired_electrons": 1}, {"uncorrected_energy_over_this_in_hse06_ev": 0.31, "unpaired_electrons": 1}, {"uncorrected_energy_over_this_in_hse06_ev": 0.61, "unpaired_electrons": 1}, {"uncorrected_energy_over_this_in_hse06_ev": 0.62, "unpaired_electrons": 3}], "unpaired_electrons_tried_in_either_method": [1, 3], "starts": {"HSE06": 9, "r²SCAN": 23}, "largest_force_ev_per_angstrom": 0.018, "relaxed_positions_of_atoms_that_moved_over_0.15_angstrom": {"O1": [4.45, 4.61, 0.63], "O3": [7.02, 5.98, 9.53], "O12": [9.31, 4.18, 5.64], "O18": [1.32, 3.1, 5.05], "O19": [9.97, 8.19, 7.99], "O20": [5.11, 11.14, 8.25], "O23": [6.25, 6.45, 6.17], "O24": [5.31, 10.85, 5.46], "O25": [3.43, 8.4, 4.61], "O31": [5.03, 8.41, 6.89], "O36": [5.12, 2.68, 6.77], "O38": [8.95, 7.45, 10.11], "O45": [5.9, 3.08, 9.41], "O46": [7.88, 5.0, 7.56], "O47": [3.38, 1.72, 4.76], "O49": [8.35, 9.87, 5.39], "O50": [7.12, 6.27, 1.36], "O54": [0.7, 3.52, 9.97], "O55": [9.99, 5.46, 9.0], "O58": [10.94, 6.27, 3.68], "O61": [0.81, 5.75, 6.17], "O66": [8.81, 6.93, 5.95], "O68": [3.38, 6.92, 1.49], "O69": [7.31, 7.99, 8.06], "O71": [7.77, 9.4, 10.63], "Ti73": [6.55, 10.37, 0.92], "Ti81": [7.09, 7.54, 10.75], "Ti85": [5.6, 6.93, 8.26], "Ti86": [2.58, 3.08, 3.72], "Ti87": [4.45, 10.13, 6.91], "Ti88": [1.74, 1.08, 5.89], "Ti89": [2.5, 5.83, 7.47], "Ti94": [7.4, 4.08, 9.13], "Ti97": [8.83, 6.63, 8.38], "Ti99": [6.82, 10.42, 4.43], "Ti100": [10.97, 4.1, 6.59], "Ti102": [11.0, 5.7, 10.67], "Ti105": [4.48, 2.06, 8.29], "Ti109": [7.31, 8.22, 6.23]}}, {"charge": "0", "unpaired_electrons": 2, "carriers": "some trapped elsewhere in the film", "lowest_of_the_charges_tried_at_fermi_levels": "unknown, as one charge has no reliable energy", "bonds_of_the_added_Ti": "O at 1.85, O at 2.01, O at 2.01, O at 2.06, O at 2.07, O at 2.37 Å", "Ti_atoms_that_moved_over_1.2_angstrom_and_may_have_moved_the_defect": 1, "atoms_with_most_spin": [{"atom": "Ti85", "spin": 0.87, "from_the_added_atom_angstrom": 2.9, "bonds": "O at 1.92, O at 2.02, O at 2.02, O at 2.09, O at 2.11, O at 2.25 Å"}, {"atom": "Ti88", "spin": 0.86, "from_the_added_atom_angstrom": 6.5, "bonds": "O at 2.03, O at 2.04, O at 2.05, O at 2.09, O at 2.19, O at 2.20, O at 2.33 Å"}, {"atom": "Ti107", "spin": -0.81, "from_the_added_atom_angstrom": 3.8, "bonds": "O at 1.92, O at 1.95, O at 2.01, O at 2.04, O at 2.08, O at 2.16 Å"}, {"atom": "Ti109", "spin": 0.8}], "other_minima": [{"uncorrected_energy_over_this_in_hse06_ev": 0.05, "unpaired_electrons": 4}, {"uncorrected_energy_over_this_in_hse06_ev": 0.11, "unpaired_electrons": 4}, {"uncorrected_energy_over_this_in_hse06_ev": 0.12, "unpaired_electrons": 2}, {"uncorrected_energy_over_this_in_hse06_ev": 0.39, "unpaired_electrons": 2}, {"uncorrected_energy_over_this_in_hse06_ev": 1.52, "unpaired_electrons": 0}, {"uncorrected_energy_over_this_in_hse06_ev": 1.59, "unpaired_electrons": 0}], "unpaired_electrons_tried_in_either_method": [0, 2, 4], "starts": {"HSE06": 11, "r²SCAN": 24}, "largest_force_ev_per_angstrom": 0.036, "relaxed_positions_of_atoms_that_moved_over_0.15_angstrom": {"O1": [4.45, 4.7, 0.61], "O3": [7.0, 5.98, 9.52], "O4": [8.37, 1.8, 6.59], "O5": [0.22, 1.17, 9.4], "O9": [2.58, 1.0, 10.13], "O12": [9.33, 4.18, 5.61], "O18": [1.34, 3.09, 4.9], "O19": [9.95, 8.18, 8.0], "O21": [1.83, 1.98, 2.39], "O25": [3.43, 8.36, 4.62], "O27": [1.42, 10.73, 1.4], "O30": [2.76, 4.82, 2.96], "O31": [5.03, 8.39, 6.89], "O33": [10.08, 10.28, 3.11], "O38": [8.91, 7.48, 10.12], "O42": [2.81, 9.2, 10.57], "O44": [11.08, 8.65, 5.53], "O45": [5.92, 3.08, 9.42], "O46": [7.89, 5.0, 7.55], "O47": [3.41, 1.7, 4.8], "O48": [8.81, 10.68, 8.69], "O49": [8.26, 9.83, 5.4], "O50": [7.11, 6.29, 1.36], "O51": [4.22, 2.03, 1.3], "O52": [4.76, 10.45, 0.34], "O54": [0.71, 3.54, 9.95], "O55": [9.94, 5.48, 9.07], "O58": [10.97, 6.19, 3.69], "O61": [0.79, 5.74, 6.19], "O62": [1.28, 8.19, 2.63], "O66": [8.81, 6.92, 5.96], "O68": [3.31, 7.02, 1.53], "O69": [7.3, 8.0, 8.05], "O71": [7.7, 9.43, 10.61], "Ti73": [6.5, 10.39, 0.94], "Ti80": [3.11, 0.62, 1.02], "Ti81": [7.05, 7.57, 10.75], "Ti85": [5.6, 6.93, 8.27], "Ti86": [2.66, 2.99, 3.65], "Ti87": [4.47, 10.12, 6.95], "Ti88": [1.76, 1.04, 5.91], "Ti89": [2.5, 5.82, 7.45], "Ti92": [4.0, 8.52, 0.67], "Ti93": [1.06, 8.92, 7.16], "Ti94": [7.43, 4.09, 9.12], "Ti96": [5.77, 2.82, 0.65], "Ti97": [8.81, 6.65, 8.38], "Ti99": [6.82, 10.4, 4.46], "Ti100": [11.02, 4.07, 6.47], "Ti102": [11.0, 5.72, 10.68], "Ti109": [7.29, 8.21, 6.22]}}]}